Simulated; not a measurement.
{"formula": "VCrCoIr", "space_group": "Pmmm", "property": "magnetic ground state among collinear orders", "method": {"name": "r²SCAN", "program": "dft", "known_error": "On metals of V to Ni other than oxides and halides in our tests, it told rightly whether a magnet has a net moment or is an antiferromagnet in 82 of 96, made strong magnets' net moments 14% too large on average, and gave moments to 13 of 22 that have no magnetic order. Its competing phases and elements may have used any of our builds. Put on one zero, their energies agreed within 0.13 meV per atom in nine of ten, but about one magnetic run in fifty ended in another state."}, "notes": ["The moments are spins alone, and a site's is that within a sphere whose radius is about 0.4 of its atom's shortest bond.", "The values with spin–orbit coupling rest on a further run, with no atom moved and the spins started along c. All the others leave it out.", "r²SCAN puts the magnetic metals Cr, Fe and Co too low in energy beside many of their compounds, so one that has been made can seem unstable, most of all where that element is among its competing phases.", "Plain r²SCAN's moments in the antiferromagnetic metals that we tested were about right where the measured ones are large, but 1 to 2 μB too high where those are about 2 μB or less. Plain r²SCAN also gives moments, small or large, to many metals that have no magnetic order."], "caution": "Some of these results are doubtful; see the notes after them.", "structure": {"cell": {"a": 3.419, "b": 3.979, "c": 3.79}, "sites": [["V", "1a", 0, 0, 0], ["Cr", "1g", 0, 0.5, 0.5], ["Co", "1f", 0.5, 0.5, 0], ["Ir", "1d", 0.5, 0, 0.5]], "relaxed_in": "r²SCAN", "starting_structure": "a calculated one from the Alexandria database"}, "values": {"magnetic_order": "antiferromagnetic", "kind_of_order_is_decided_in_this_method": true, "net_moment_μB_per_formula_unit": 0.0, "site_moments_μB": {"Cr": [2.57, -2.57], "Co": [1.45, -1.45]}, "with_spin_orbit": {"sizes_of_spin_moments_μB": {"Cr": 2.56, "Co": 1.45}}, "without_it_on_the_same_k_points": {"sizes_of_spin_moments_μB": {"Cr": 2.56, "Co": 1.45}}, "list_of_orders": [{"order": "the ground state's order (spins opposed in none of the Co–Cr pairs at 2.55 Å and all of the Cr–Cr pairs at 3.98 Å)", "energy_meV_per_magnetic_atom": -81}, {"order": "parallel spins on Cr and Co with V opposed", "energy_meV_per_magnetic_atom": 0}, {"order": "spins opposed in half of the Co–Cr pairs at 2.55 Å and all of the Cr–Cr pairs at 3.98 Å", "energy_meV_per_magnetic_atom": 7.9}, {"order": "Co opposed to Cr (spins opposed in all of the Co–Cr pairs at 2.55 Å and none of the Cr–Cr pairs at 3.98 Å)", "energy_meV_per_magnetic_atom": 14.3}]}, "ground_state": {"method": "r²SCAN", "program": "dft", "energy_above_hull_meV_per_atom": 128}, "notes_on_the_results": {"notes": ["By their coarse meshes of k-points, the list's energies can be several meV off.", "Spins are parallel out to 3.79 Å, and opposed in all of the Co–Co pairs at 3.98 Å and in all of the Cr–Cr pairs at 3.98 Å. The spins form alternating (010) layers, 4.0 Å apart.", "This is the lowest state found from 24 collinear starts. The list's distances and energies, per Cr or Co atom, are from rougher runs with fewer k-points, on one structure close to the final one. With the two compared states relaxed and with the full k-points, this state lies 62 meV per Cr or Co atom below the state whose large Cr spins are parallel. The list leaves out further states, from +58 up."]}}